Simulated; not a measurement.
{"formula": "NiAlAs", "space_group": "F-43m", "property": "relaxed structure and formation energy", "method": {"name": "r²SCAN", "program": "dft", "known_error": "On compounds other than oxides and halides in our tests, it missed measured formation enthalpies by 0.06 eV per atom and volumes by 1.6% on average. Its competing phases and elements may have used any of our builds. Put on one zero, their energies agreed within 0.13 meV per atom in nine of ten, but about one magnetic run in fifty ended in another state."}, "notes": ["A learned potential took the relaxation's first steps, and DFT finished it. No distortion of lower symmetry was looked for, except any that an order of spins or orbitals brings, so the crystal may be unstable against one.", "The hull is built from a list of measured and predicted phases of these elements, in the same method. Most of those were relaxed by a learned potential and then loosely by DFT, which in a few left the potential's cell as it was.", "In our tests the cohesive energies of 22 transition metals missed by 0.4 eV per atom on average, and a compound carries its elements' errors in proportion.", "The states at the Fermi level are averaged over about 0.1 eV.", "The formation energy is relative to ferromagnetic fcc Ni, fcc Al and black As (not its usual form).", "Our list of phases has no other structure of this formula, so none was compared."], "structure": {"cell": {"a": 5.616}, "sites": [["Ni", "4a", 0, 0, 0], ["Al", "4c", 0.25, 0.25, 0.25], ["As", "4d", 0.75, 0.75, 0.75]], "relaxed_in": "r²SCAN", "before_relaxation": {"source": "a calculated one from the Open Quantum Materials Database", "space_group": "F-43m", "cell": {"a": 5.67}, "sites": [["Ni", "4a", 0, 0, 0], ["Al", "4c", 0.25, 0.25, 0.25], ["As", "4d", 0.75, 0.75, 0.75]]}}, "values": {"formation_energy_eV_per_atom": -0.454, "energy_above_hull_meV_per_atom": 81, "cohesive_energy_eV_per_atom": 4.16, "band_gap_eV": 0.0, "states_at_fermi_level_per_eV_per_atom": 0.21, "unenhanced_sommerfeld_coefficient_mJ_per_K2_per_mol_of_atoms": 0.49, "density_g_per_cm3": 6.02, "volume_Å3_per_atom": 14.76, "magnetic_order": "none", "dimensions_of_bonding": 3, "is_polar": false, "nearest_neighbours_Å": {"Ni–Al": 2.43, "Ni–As": 2.43}, "neighbours": {"Ni": "4 Al at 2.43 Å and 4 As at 2.43 Å [NiAs₄ tetrahedron]", "Al": "4 Ni at 2.43 Å and 6 As at 2.81 Å", "As": "4 Ni at 2.43 Å and 6 Al at 2.81 Å"}, "shortest_distances_of_other_pairs_Å": {"Ni–Ni": 3.97, "Al–Al": 3.97}, "lowest_mixture_of_other_formulas": [{"formula": "AlAs", "space_group": "F-43m", "share_of_atoms": 0.386, "formation_energy_eV_per_atom": -0.626, "structure_is_from": "the Materials Project"}, {"formula": "Ni11As8", "space_group": "P4_12_12", "share_of_atoms": 0.333, "formation_energy_eV_per_atom": -0.309, "structure_is_from": "the Materials Project"}, {"formula": "NiAl", "space_group": "Pm-3m", "share_of_atoms": 0.281, "formation_energy_eV_per_atom": -0.676, "structure_is_from": "the Materials Project"}], "energy_above_that_mixture_meV_per_atom": 81}, "notes_on_the_results": {"notes": ["Through its 4 As, Ni shares faces with 4 Al, and corners with 12 Ni (Ni–As–Ni 109°) and 12 Al. Through its 6 As, Al shares faces with 4 Ni, edges with 12 Al, and corners with 12 Ni and 6 Al (Al–As–Al 180°).", "No lower state came from starting with parallel spins.", "Its electrons could fill whole bands, but these overlap the next by at least 1.04 eV."]}, "run_times": {"relaxation_and_ground_state": ["The learned potential PET-OMat, first guess at the structure, which DFT may not use (3 atoms): 9 s on 4 vCPUs (AMD EPYC).", "r²SCAN single point, 4 runs (3 atoms): from 4 s (9×9×9 k-mesh, light settings) to 6 s (9×9×9 k-mesh, spin-polarised, light settings) on 4 vCPUs (AMD EPYC), summing to 22 s.", "r²SCAN relaxation, 2 runs (3 atoms): 9 s (1,024 k-points, 5 steps) and 15 s (17×17×17 k-mesh, 4 steps) on 4 vCPUs (AMD EPYC).", "r²SCAN single point with band energies (3 atoms, 1,024 k-points, bands at 177 k-points): 8 s on 4 vCPUs (AMD EPYC).", "Together these used 4.2 vCPU-minutes."]}}